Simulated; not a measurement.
{"formula": "AlCr4S8", "space_group": "F-43m", "property": "relaxed structure and formation energy", "method": {"name": "r²SCAN", "program": "dft", "known_error": "On magnetic metals in our tests, it missed measured formation enthalpies by 0.08 eV per atom and volumes by 2% on average. Its competing phases and elements may have used any of our builds. Put on one zero, their energies agreed within 0.13 meV per atom in nine of ten, but about one magnetic run in fifty ended in another state."}, "notes": ["A learned potential took the relaxation's first steps, and DFT finished it. No distortion of lower symmetry was looked for, except any that an order of spins or orbitals brings, so the crystal may be unstable against one.", "The hull is built from a list of measured and predicted phases of these elements, in the same method. Most of those were relaxed by a learned potential and then loosely by DFT, which in a few left the potential's cell as it was.", "In our tests the cohesive energies of 22 transition metals missed by 0.4 eV per atom on average, and a compound carries its elements' errors in proportion.", "The states at the Fermi level are averaged over about 0.1 eV.", "A label such as S1 counts that element's sites, in the structure's order.", "The formation energy is relative to fcc Al, antiferromagnetic bcc Cr and orthorhombic S₈.", "Our list of phases has no other structure of this formula, so none was compared.", "Without a U, r²SCAN can turn an insulating sulfide or selenide with moments into a metal, as r²SCAN did GaV₄S₈ in our tests, though most such metals had no gap in HSE06 either.", "r²SCAN can give a metal moments that are too large, or that the real one lacks, and can choose the wrong order."], "structure": {"cell": {"a": 9.875}, "sites": [["Al", "4a", 0, 0, 0], ["Cr", "16e", 0.3823, 0.3823, 0.3823], ["S", "16e", 0.1329, 0.1329, 0.1329], ["S", "16e", 0.6188, 0.6188, 0.6188]], "relaxed_in": "r²SCAN", "before_relaxation": {"source": "a calculated one from the Alexandria database", "space_group": "F-43m", "cell": {"a": 9.893}, "sites": [["Al", "4a", 0, 0, 0], ["Cr", "16e", 0.3826, 0.3826, 0.3826], ["S", "16e", 0.1336, 0.1336, 0.1336], ["S", "16e", 0.6183, 0.6183, 0.6183]]}}, "values": {"formation_energy_eV_per_atom": -1.03, "energy_above_hull_meV_per_atom": 21, "cohesive_energy_eV_per_atom": 4.2, "band_gap_eV": 0.0, "states_at_fermi_level_per_eV_per_atom": 0.7, "unenhanced_sommerfeld_coefficient_mJ_per_K2_per_mol_of_atoms": 1.64, "density_g_per_cm3": 3.39, "volume_Å3_per_atom": 18.52, "magnetic_order": "ferromagnetic", "kind_of_order_is_decided_in_this_method": true, "net_moment_μB_per_formula_unit": 11.0, "dimensions_of_bonding": 3, "is_polar": false, "nearest_neighbours_Å": {"Al–S": 2.27, "Cr–S": 2.34}, "neighbours": {"Al": "4 S at 2.27 Å [AlS₄ tetrahedron]", "Cr": "6 S (3 at 2.34 and 3 at 2.47 Å) [CrS₆ octahedron, angles 83 to 93°]", "S1": "1 Al at 2.27 Å and 3 Cr at 2.47 Å", "S2": "3 Cr at 2.34 Å"}, "shortest_distances_of_other_pairs_Å": {"Cr–Cr": 3.29}, "lowest_mixture_of_other_formulas": [{"formula": "Cr2S3", "space_group": "R-3", "share_of_atoms": 0.577, "formation_energy_eV_per_atom": -1.044, "structure_is_from": "the Materials Project"}, {"formula": "AlCrS3", "space_group": "Pnma", "share_of_atoms": 0.385, "formation_energy_eV_per_atom": -1.166, "structure_is_by_analogy": true}, {"formula": "S", "share_of_atoms": 0.038}], "energy_above_that_mixture_meV_per_atom": 21}, "notes_on_the_results": {"notes": ["Through its 4 S, Al shares corners with 12 Cr. Through its 6 S, Cr shares edges with 6 Cr, and corners with 3 Al.", "The relaxed crystal is itself among the listed phases, one built by analogy with a form of GaCr₄S₈.", "Its Fermi level lies less than 0.1 eV below a gap of about 1.1 eV, with 1 hole between them for every 13 atoms."]}, "run_times": {"relaxation_and_ground_state": ["The learned potential PET-OMat, first guess at the structure, which DFT may not use (13 atoms): 8 s on 4 vCPUs (AMD EPYC).", "r²SCAN single point, 11 runs (13 atoms): from 10 s (6×6×6 k-mesh, light settings) to 30 s (7×7×7 k-mesh, spin-polarised) on 4 vCPUs (AMD EPYC), summing to 3.2 min.", "r²SCAN single point, 9 runs (spin-polarised): from 9 s (26 atoms, 108 k-points, light settings) to 26 s (26 atoms, 256 k-points) on 16 vCPUs (AMD EPYC), summing to 2.1 min.", "r²SCAN relaxation, 3 runs: from 12 s (13 atoms, 6×6×6 k-mesh, 8 steps) to 41 s (26 atoms, 108 k-points, spin-polarised, 6 steps) on 16 vCPUs (AMD EPYC), summing to 67 s.", "r²SCAN single point with band energies, 2 runs (13 atoms, 8×8×8 k-mesh, spin-polarised): 13 s (bands at 2 k-points) and 16 s (bands at 45 k-points) on 16 vCPUs (AMD EPYC).", "Together these used 72 vCPU-minutes."]}}